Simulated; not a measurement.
{"formula": "BiSbP", "space_group": "P-1", "property": "Mössbauer parameters", "of": {"nucleus": "121Sb"}, "method": {"name": "r²SCAN+rVV10", "program": "dft", "known_error": "In our tests its isomer shifts missed 16 measured ones by 0.5 mm/s on average, and its quadrupole couplings missed 83 measured ones of various elements, three of them Sb's, by 10% in the median."}, "notes": ["The parameters are for atoms at rest. Velocities are for the γ ray of 37.13 keV. The coupling is eQVzz, for the ground level's tabulated quadrupole moment Q of −543 mb (Stone, IAEA, INDC(NDS)-0833, 2021).", "The isomer shift is against InSb, from the density at the nucleus by a straight line that is fitted to the measured shifts of 16 sites. In our tests that line put InSb itself at +0.47 mm/s, and not at zero. How well it ranks similar crystals hasn't been tested.", "Spin–orbit coupling is left out, which can move the gradients at and beside Bi and Sb. In our tests it moved some heavy elements' by next to nothing, and Bi's in Bi₂Se₃ by over half."], "values": {"sites": {"Sb": {"isomer_shift_mm_per_s": -2.63, "quadrupole_coupling_mm_per_s": -4.01, "Vzz_1e21_V_per_m2": 9.14, "asymmetry": 0.8, "Vzz_axis": "at 27° to its shortest bond (to P)"}}}, "structure": {"cell": {"a": 4.489, "b": 6.371, "c": 6.969, "alpha": 110.81, "beta": 103.24, "gamma": 101.68}, "sites": [["Bi", "2i", 0.1259, 0.4218, 0.3081], ["Sb", "2i", 0.2017, 0.9095, 0.3183], ["P", "2i", 0.4579, 0.8295, 0.0124]], "relaxed_in": "r²SCAN+rVV10", "starting_structure": "a calculated one from the Alexandria database"}, "ground_state": {"method": "r²SCAN+rVV10", "program": "dft", "energy_above_hull_meV_per_atom": 93, "magnetic_order": "none"}, "notes_on_the_results": {"notes": ["By Löwdin's projections, Sb's valence shell holds 1.78 s and 3.12 p electrons, of which the p orbital along the axis of Vzz holds 0.94 electrons, and the two across it 1.09 each on average. These counts move charge from anions to cations, so they compare only between sites with like neighbours, and to about 0.03 electron. In our tests an imbalance of under 0.2 electron followed the gradient poorly. In a few test crystals an s electron was worth about −19 mm/s of shift, and a p electron +1.", "The remaining notes are on the crystal's structure and ground state.", "Spin–orbit coupling takes the ground state's density of states at the Fermi level from 0.17 to 0.13 per eV per atom."]}, "run_times": {"this_property": ["r²SCAN+rVV10 single point with electric field gradients, 2 runs (6 atoms): 20 s (1,134 k-points) and 27 s (2,376 k-points) on 16 vCPUs (AMD EPYC).", "r²SCAN+rVV10 single point (6 atoms, 539 k-points): 11 s on 16 vCPUs (AMD EPYC).", "Together these used 15 vCPU-minutes."]}}